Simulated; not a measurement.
{"formula": "AgCu2PuCl8", "space_group": "P-1", "property": "magnetic ground state among collinear orders", "method": {"name": "r²SCAN+U+rVV10 (U = 3 eV on Cu)", "program": "dft", "known_error": "It can choose the wrong order, or give one to a crystal that really has none, and on three antiferromagnets of divalent Cu in our tests, r²SCAN with a U made the strongest coupling 1.3 to 1.9 times the measured one."}, "notes": ["The moments are spins alone, and a site's is that within a sphere whose radius is about 0.4 of its atom's shortest bond.", "A label such as Cl1 counts that element's sites, in the structure's order.", "The values with spin–orbit coupling rest on a further run, with no atom moved and the spins started along c. All the others leave it out. A small change in an actinide's spin doesn't show that the coupling matters little.", "A partly filled 5f shell has several states in r²SCAN, and a calculation can end in one that is up to 0.1 eV per atom above the lowest, with another gap and another ranking of the magnetic orders.", "The moments on plutonium are the spins alone, without the orbital moment, which opposes the spin and is usually as large or larger. The real moments on plutonium, and their order, may be quite different, or they may vanish.", "r²SCAN puts the filled 5f levels of plutonium too high and the empty ones too low, so the real gap may be much wider than r²SCAN's, as it was by 1.5 to 2 eV in our tests of three dioxides."], "caution": "Some of these results are doubtful; see the notes after them.", "values": {"magnetic_order": "ferrimagnetic", "kind_of_order_is_decided_in_this_method": false, "net_moment_μB_per_formula_unit": 1.0, "magnetisation_T": 0.04, "site_moments_μB": {"Ag": 0.08, "Cu": 0.29, "Pu": [3.9, -3.9], "Cl1": [0.04, -0.04], "Cl3": [0.04, -0.04], "Cl4": 0.1}, "with_spin_orbit": {"sizes_of_spin_moments_μB": {"Cu": 0.28, "Pu": 3.7}, "net_spin_moment_μB_per_formula_unit": 0.99}, "without_it_on_the_same_k_points": {"sizes_of_spin_moments_μB": {"Cu": 0.29, "Pu": 3.9}, "net_spin_moment_μB_per_formula_unit": 1.0}, "list_of_orders": [{"order": "the ground state's order (spins opposed in all of the Pu–Pu pairs at 6.18 Å, none at 6.63 Å and none at 7.78 Å)", "energy_meV_per_magnetic_atom": -4.9}, {"order": "spins opposed in all of the Pu–Pu pairs at 6.18 Å, all at 6.63 Å and all at 7.78 Å", "energy_meV_per_magnetic_atom": -4.7}, {"order": "spins opposed in all of the Pu–Pu pairs at 6.18 Å, all at 6.63 Å and none at 7.78 Å", "energy_meV_per_magnetic_atom": -4.7}, {"order": "spins opposed in none of the Pu–Pu pairs at 6.18 Å, all at 6.63 Å and all at 7.78 Å", "energy_meV_per_magnetic_atom": -4.5}, {"order": "parallel spins", "energy_meV_per_magnetic_atom": 0}]}, "structure": {"cell": {"a": 6.178, "b": 6.635, "c": 7.784, "alpha": 72.19, "beta": 89, "gamma": 74.71}, "sites": [["Ag", "1a", 0, 0, 0], ["Cu", "2i", 0.4345, 0.3702, 0.1722], ["Pu", "1b", 0, 0, 0.5], ["Cl", "2i", 0.0994, 0.2292, 0.6866], ["Cl", "2i", 0.0903, 0.2769, 0.1988], ["Cl", "2i", 0.4085, 0.7456, 0.5399], ["Cl", "2i", 0.4201, 0.7338, 0.064]], "relaxed_in": "r²SCAN+U+rVV10 (U = 3 eV on Cu)", "starting_structure": "a calculated one from the Alexandria database"}, "ground_state": {"method": "r²SCAN+U+rVV10", "program": "dft", "energy_above_hull_meV_per_atom": 59}, "notes_on_the_results": {"notes": ["By their coarse meshes of k-points, the list's energies can be several meV off.", "The crystal's relaxation moved far from the starting structure.", "The magnetic order is undecided, since the lowest states are too close to rank with confidence. One of them has opposed spins and no net moment, and the values are for another. Spins are opposed in all of the Pu–Pu pairs at 6.18 Å and in none at 6.63 Å.", "This is the lowest state found from 12 collinear starts. The list's distances and energies, per Pu, are from rougher runs with fewer k-points, on the structure relaxed from parallel spins. With the full k-points, and relaxed only where that promised a gain, this state lies 4.7 meV per Pu below parallel spins. Relaxing this order promised next to no gain, so its structure is the one to which the parallel start relaxed. The gap depends on the order: in r²SCAN+U+rVV10 and on the same k-points, another state, with opposed spins and no net moment, has a gap that is 0.17 eV wider. The list leaves out further states, from −4.5 up.", "The electrons with a U may settle in several states, and this is the lowest that a search found in this cell."]}}